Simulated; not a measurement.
{"formula": "Ti2Ru3Ga", "space_group": "P-3m1", "property": "electric field gradients and quadrupole couplings", "method": {"name": "r²SCAN", "program": "dft", "known_error": "In our tests on 74 crystals, 83 quadrupole couplings of various elements lay typically 10% from the measured ones, and within 25% four times in five, though small ones can be far off."}, "notes": ["The gradients are for atoms at rest. Vzz is the tensor's principal value of largest size. A coupling is the size of eQVzz/h, for the isotope's tabulated quadrupole moment Q (Stone, IAEA, INDC(NDS)-0833, 2021). A site's number counts its element's sites in the structure's order."], "caution": "Some of these results are doubtful; see the notes after them.", "values": {"sites": {"Ti1": {"Vzz_1e21_V_per_m2": 0.47, "asymmetry": 0.0, "isotope": "49Ti", "quadrupole_coupling_size_MHz": 2.81, "highest_NQR_line_MHz": 0.602}, "Ti2": {"Vzz_1e21_V_per_m2": 1.51, "asymmetry": 0.0, "isotope": "49Ti", "quadrupole_coupling_size_MHz": 9.02, "highest_NQR_line_MHz": 1.93}, "Ti3": {"Vzz_1e21_V_per_m2": -0.26, "asymmetry": 0.0, "isotope": "49Ti", "quadrupole_coupling_size_MHz": 1.53, "highest_NQR_line_MHz": 0.327}, "Ru1": {"Vzz_1e21_V_per_m2": 4.35, "asymmetry": 0.0, "isotope": "101Ru", "quadrupole_coupling_size_MHz": 48.3, "highest_NQR_line_MHz": 14.5}, "Ru2": {"Vzz_1e21_V_per_m2": 1.69, "asymmetry": 0.0, "isotope": "101Ru", "quadrupole_coupling_size_MHz": 18.8, "highest_NQR_line_MHz": 5.63}, "Ru3": {"Vzz_1e21_V_per_m2": -1.84, "asymmetry": 0.0, "isotope": "101Ru", "quadrupole_coupling_size_MHz": 20.5, "highest_NQR_line_MHz": 6.15}, "Ga": {"Vzz_1e21_V_per_m2": -0.19, "asymmetry": 0.0, "Vzz_axis": "along c (towards a neighbouring Ru)", "isotope": "69Ga", "quadrupole_coupling_size_MHz": 0.778, "highest_NQR_line_MHz": 0.389}}}, "structure": {"cell": {"a": 4.306, "c": 10.503}, "sites": [["Ti", "1a", 0, 0, 0], ["Ti", "1b", 0, 0, 0.5], ["Ti", "2d", "1/3", "2/3", 0.176], ["Ru", "2c", 0, 0, 0.2468], ["Ru", "2d", "1/3", "2/3", 0.4182], ["Ru", "2d", "1/3", "2/3", 0.9176], ["Ga", "2d", "1/3", "2/3", 0.6666]], "relaxed_in": "r²SCAN", "starting_structure": "a guess, made by putting other elements into another crystal's structure, and relaxing or resizing it with learned potentials"}, "ground_state": {"method": "r²SCAN", "program": "dft", "energy_above_hull_meV_per_atom": 0, "magnetic_order": "none"}, "notes_on_the_results": {"notes": ["At Ga, a coarser mesh of k-points changes the gradient by 14%.", "By Löwdin's projections, Ga's p orbital along the axis of Vzz holds 0.83 electrons, and the two across it 0.83 each on average. These counts move charge from anions to cations, so they compare only between sites with like neighbours, and to about 0.03 electron. In our tests an imbalance of under 0.2 electron followed the gradient poorly.", "At Ti1, Ti2, Ti3, Ru1, Ru2 and Ru3, a coarser mesh of k-points may change the gradient by up to a quarter, or by 0.04 × 10²¹ V/m² where it is small."]}, "run_times": {"this_property": ["r²SCAN single point with electric field gradients (12 atoms, 1,125 k-points): 9 s on 16 vCPUs (AMD EPYC).", "r²SCAN single point with electric field gradients (12 atoms, 576 k-points): 25 s on 4 vCPUs (AMD EPYC).", "r²SCAN single point (12 atoms, 576 k-points): 36 s on 4 vCPUs (AMD EPYC).", "Together these used 6.5 vCPU-minutes."]}}